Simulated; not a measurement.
{"formula": "RbPa2Br8", "space_group": "P-1", "property": "refractive index and optical absorption", "method": {"name": "r²SCAN+rVV10 by independent particles, moved to HSE06's gap, without excitons, local fields, phonons or spin–orbit coupling", "program": "dft", "known_error": "We have no test on magnets, and in our tests on 54 other crystals with direct gaps over 1.2 eV, it missed the refractive index measured below the gap by 3% on average."}, "notes": ["Spin–orbit coupling, which is left out, splits a partly filled f shell, and may change the gap and this spectrum markedly.", "The onsets share the error of HSE06's gap. We have no test on such magnets, and in our tests on four magnetic dioxides of actinides HSE06 missed the measured gap by 0.3 eV on average.", "Coordinates of k are in the reciprocal axes of the conventional cell.", "The remaining notes are on the crystal's structure and ground state.", "Few compounds of Pa have been made, so a missing competing phase is likelier than usual.", "A partly filled 5f shell has several states in r²SCAN, and a calculation can end in one that is up to 0.1 eV per atom above the lowest, with another gap and another ranking of the magnetic orders. An order of the 5f electrons can distort a crystal far more here than it really does: in our tests it strained a cubic one by 3.5%.", "r²SCAN puts the filled 5f levels of protactinium too high and the empty ones too low, so the real gap may be much wider than r²SCAN's, as it was by 1.5 to 2 eV in our tests of three dioxides.", "r²SCAN+rVV10 can choose the wrong magnetic order, or give one to a crystal that really has none."], "caution": "Some of these results are doubtful; see the notes after them.", "values": {"refractive_index_at_long_wavelengths": 2.57, "electronic_permittivity": 6.62, "refractive_index_at_589_nm": 1.81, "refractive_index_at_589_nm_by_polarisation": {"at 21° from a": 1.52, "at 44° from b": 1.84, "at 27° from c": 2.04}, "birefringence_at_long_wavelengths": 1.392, "birefringence_at_589_nm": 0.528, "abbe_number": null, "onset_of_direct_absorption_at_1_per_μm_eV": 0.81, "onset_above_band_gap_eV": 0.02, "onset_of_direct_absorption_at_10_per_μm_eV": 0.81, "direct_absorption_at_589_nm_per_μm": 1.5, "efficiency_of_an_ideal_solar_cell_0.5_μm_thick_by_direct_absorption_percent": 22.7}, "structure": {"cell": {"a": 7.001, "b": 7.062, "c": 8.53, "alpha": 107.79, "beta": 95.62, "gamma": 100.91}, "sites": [["Rb", "1a", 0, 0, 0], ["Pa", "2i", 0.3173, 0.2238, 0.5656], ["Br", "2i", 0.0945, 0.8392, 0.6002], ["Br", "2i", 0.1931, 0.4253, 0.8553], ["Br", "2i", 0.3269, 0.4406, 0.3167], ["Br", "2i", 0.3901, 0.9265, 0.2632]], "relaxed_in": "r²SCAN+rVV10", "starting_structure": "a calculated one from the Alexandria database"}, "ground_state": {"method": "r²SCAN+rVV10", "program": "dft", "energy_above_hull_meV_per_atom": 26, "magnetic_order": "ferromagnetic", "kind_of_order_is_decided_in_this_method": false}, "notes_on_the_results": {"notes": ["Every transition is moved up by 0.66 eV, which makes the least direct gap 0.81 eV, as in HSE06. The band gap in HSE06 is 0.79 eV, and without phonons nothing is absorbed between the two.", "The transition across r²SCAN+rVV10's least direct gap, at the zone-boundary point k = (0.5, −0.5, 0), is weak: its Kane energy 2|p|²/m is 0.07 eV, as a mean over polarisations. No transition at that point up to 3.0 eV higher has a mean Kane energy of 1 eV. But absorption is strong just above that gap, so the transition across the least direct gap doesn't describe the edge.", "Some polarisation reaches 1 per μm at 0.81 eV, and each has done so by 3.56 eV. But they don't all reach it at once until 4.08 eV.", "Up to 8 eV, the mean ε₂, smoothed by 0.1 eV, has peaks of 0.46 at 2.4 eV and 0.37 at 2.9 eV.", "Light of 589 nm lies above the direct gap, so the index there is the real part of a complex one, which we haven't tested and which can change fast with the wavelength. The mean index rises by 0.0066 from 656 to 486 nm, for an Abbe number of 124.8, which doesn't count, since the crystal absorbs at or near those wavelengths.", "Sunlight (AM1.5G) offers 54.9 mA/cm² above the band gap of 0.79 eV, of which a film 500 nm thick on a mirror, with no reflection at its front, absorbs 48.6. With only the radiative loss of a perfect absorber with that gap, a film's efficiency would be 22.7%. That is as uncertain as the absorption near the edge.", "The shift exceeds the gap that it corrects, so the strength of the absorption near the edge is uncertain. Where that absorption is strong, the index is uncertain too, even at long wavelengths. In a magnet one shift for all transitions is crude, and those within an ion's own shell, which colour many such crystals, are missing. With Pa, spin–orbit coupling could lower the edge by anything from almost nothing to about 1.2 eV, and no value from this spectrum is corrected for that. If p, d or f levels of Pa form a band edge, spin–orbit coupling mixes them, which can brighten a weak or forbidden transition, though not one that parity forbids, and can shrink the spread between polarisations. r²SCAN+rVV10 misplaces the f levels of Pa, so the transitions from or to them are unreliable.", "The remaining notes are on the crystal's structure and ground state.", "The crystal's relaxation began in space group C2/m with 11 atoms in the primitive cell, and didn't keep that symmetry.", "The ground state's moments on protactinium are the spins alone, without the orbital moments that spin–orbit coupling brings. The real moments on protactinium, and their order, may be quite different, or they may vanish.", "The magnetic order is undecided, since an order that lay near or below parallel spins in rougher runs has no final run on this structure."]}, "run_times": {"this_property": ["HSE06 single point with band energies, 2 runs (11 atoms, 18 k-points, bands at 7 k-points, spin-polarised): 13 to 14 min each on 16 vCPUs (Intel Xeon).", "PBEsol+U single point, 2 runs (11 atoms, 8 k-points, spin-polarised): 21 s to 4.4 min each on 4 vCPUs (Intel Xeon).", "PBEsol+U search for the lowest filling of the orbitals (11 atoms, 8 k-points, spin-polarised, light settings): 3.4 min on 4 vCPUs (Intel Xeon).", "HSE06 single point with band energies, with its SCF unconverged, 2 runs (11 atoms, 18 k-points, bands at 7 k-points, spin-polarised): 1.9 to 3.1 min each on 16 vCPUs (Intel Xeon).", "r²SCAN+rVV10 single point with independent-particle optics, 2 runs (11 atoms, 120 k-points, spin-polarised): 2.5 min (1 k-point for the optics, 40 empty bands) and 19 min (91 empty bands, k·p interpolation between the k-points) on 16 vCPUs (Intel Xeon).", "Together these used 15 vCPU-hours."]}}